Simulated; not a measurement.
{"formula": "Mg17RhAl11", "space_group": "Cm", "property": "orbital make-up of the electronic states", "method": {"name": "r²SCAN, with Löwdin's projections of the states", "program": "our DFT code", "known_error": "In our tests on 61 crystals, our DFT code and VASP agreed within 0.05 eV on a centre and 1 point on a share nine times in ten, but another choice of orbitals often changes a share by 10 to 60% of itself, and typically moves a centre by 0.1 eV, or by 0.3 for an early metal's d and 0.7 for a metal's p."}, "notes": ["Our DFT code projects the states on free atoms' orbitals, made orthogonal by Löwdin's method, and our own script averages over energy, so counts and shares are approximate.", "A shell's centre is the mean energy of the middle 80% of its filled states, over all its element's atoms, and its marks are the means around their 10% and 90% points. Its count includes its share of the bonds, so a formally empty shell has one too.", "Energies are from the Fermi level, and states are counted down to −12 eV, or −17 for Al 3p. A shell may have gaps between its marks, so its centre is a mean and needn't be a level. Weight in a distant band can pull a mark far out, and the centre too.", "Densities of states are of both spins, and are converged to about 5%, except beside narrow peaks and in dips. Those at the Fermi level are averaged over about 0.1 eV, so beside a steep edge they take in its tail."], "caution": "Some of these results are doubtful; see the notes after them.", "structure": {"cell": {"a": 10.398, "b": 14.766, "c": 8.893, "beta": 125.02}, "sites": [["Mg", "2a", 0, 0, 0], ["Mg", "2a", -0.0016, 0, 0.6357], ["Mg", "2a", 0.3198, 0, 0.7055], ["Mg", "2a", 0.3534, 0, 0.3413], ["Mg", "2a", 0.616, 0, 0.2783], ["Mg", "4b", 0.0181, 0.3019, 0.3106], ["Mg", "4b", 0.0475, 0.3605, 0.9969], ["Mg", "4b", 0.2027, 0.2003, 0.6807], ["Mg", "4b", 0.3315, 0.3328, 0.0036], ["Mg", "4b", 0.342, 0.3448, 0.3837], ["Mg", "4b", 0.4427, 0.1578, 0.595], ["Rh", "2a", 0.8277, 0, 0.1818], ["Al", "2a", 0.6454, 0, 0.8382], ["Al", "4b", -0.002, 0.1819, 0.8084], ["Al", "4b", 0.0858, 0.0903, 0.3568], ["Al", "4b", 0.1869, 0.1826, 0.1841], ["Al", "4b", 0.2256, 0.4086, 0.6301], ["Al", "4b", 0.276, 0.0897, 0.9917]], "relaxed_in": "r²SCAN", "starting_structure": "a calculated one from the Materials Project"}, "values": {"filled_shells": {"Rh 4d": {"electrons_per_atom": 8.8, "centre_eV": -2.6, "lower_mark_eV": -3.9, "upper_mark_eV": -1.3}, "Al 3p": {"electrons_per_atom": 3.1, "centre_eV": -3.17, "lower_mark_eV": -6.4, "upper_mark_eV": -0.8}}, "states_at_the_fermi_level_per_eV_per_atom": 0.33, "mean_states_per_eV_per_atom_in_ranges_from_the_fermi_level": {"−1.5 to 0 eV": 0.35, "−0.3 to 0 eV": 0.3, "0 to 0.3 eV": 0.36, "0 to 1.5 eV": 0.39}, "shares_at_the_fermi_level_percent": {"Al 3p": 35, "Rh 4d": 4, "the rest": 60}, "states_at_the_fermi_level_per_eV_per_atom_of_its_element": {"Rh 4d": 0.41, "Al 3p": 0.3}}, "ground_state": {"method": "r²SCAN", "program": "our DFT code", "energy_above_hull_meV_per_atom": 20, "magnetic_order": "none"}, "notes_on_the_results": {"notes": ["Within 1.5 eV of the Fermi level the density of states, per eV and atom and averaged over about 0.1 eV, is highest (0.44) at +0.75 eV. Within 1.5 eV of the Fermi level it is lowest (0.29) at −0.15 eV.", "The rest of the states lies in shells that aren't named, such as most elements' outer s, or in no orbital, as between the atoms. At the Fermi level it is so large that the named shells are a poor description. Most metals' empty p shells aren't projected on, so their neighbours' counts and shares take in part of that weight."]}, "run_times": {"this_property": ["Our DFT code, r²SCAN single point with density of states (29 atoms, 5×5×5 k-mesh, 9×9×9 k-mesh for the density of states): 3.2 min on 16 vCPUs (AMD EPYC)."]}}